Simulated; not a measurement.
{"formula": "Cr2Se3", "space_group": "R-3c", "property": "orbital make-up of the electronic states", "method": {"name": "r²SCAN, with Löwdin's projections of the states", "program": "our DFT code", "known_error": "In our tests on 61 crystals, our DFT code and VASP agreed within 0.05 eV on a centre and 1 point on a share nine times in ten, but another choice of orbitals often changes a share by 10 to 60% of itself, and typically moves a centre by 0.1 eV, or by 0.3 for an early metal's d and 0.7 for a metal's p."}, "notes": ["Our DFT code projects the states on free atoms' orbitals, made orthogonal by Löwdin's method, and our own script averages over energy, so counts and shares are approximate.", "A shell's centre is the mean energy of the middle 80% of its filled states, over all its element's atoms, and its marks are the means around their 10% and 90% points. Its count includes its share of the bonds, so a formally empty shell has one too.", "Energies are from the valence-band top, and states are counted down to −17 eV. A shell may have gaps between its marks, so its centre is a mean and needn't be a level. Weight in a distant band can pull a mark far out, and the centre too.", "The shares of the highest filled and the lowest empty state are means over any states that are degenerate with them. Those within 0.3 eV can differ, since a flatter band nearby can outweigh that state.", "The rest of the states lies in shells that aren't named, such as most elements' outer s, or in no orbital, as between the atoms. Most metals' empty p shells aren't projected on, so their neighbours' counts and shares take in part of that weight.", "These states are calculated without spin–orbit coupling, which would split Se 4p.", "The remaining notes are on the crystal's structure and ground state.", "r²SCAN can choose the wrong magnetic order, or give one to a crystal that really has none."], "caution": "The crystal's structure or ground state is in some doubt; see the notes after the results.", "values": {"filled_shells": {"Cr 3d": {"electrons_per_atom": 4.7, "centre_eV": -2.67, "lower_mark_eV": -5.2, "upper_mark_eV": -1.4}, "Se 4p": {"electrons_per_atom": 4.6, "centre_eV": -3.36, "lower_mark_eV": -5.5, "upper_mark_eV": -1.3}}, "shares_within_0.3_eV_of_the_valence_band_top_percent": {"Se 4p": 81, "Cr 3d": 13, "the rest": 6}, "shares_within_0.3_eV_of_the_conduction_band_bottom_percent": {"Cr 3d": 65, "Se 4p": 24, "the rest": 11}, "shares_of_the_highest_filled_state_percent": {"Se 4p": 91, "Cr 3d": 4, "the rest": 5}, "shares_of_the_lowest_empty_state_percent": {"Cr 3d": 76, "Se 4p": 10, "the rest": 14}, "other_spins_edge_below_the_valence_band_top_eV": 0.3, "other_spins_edge_above_the_conduction_band_bottom_eV": 0.94, "top_and_bottom_have_opposite_spins": false}, "structure": {"cell": {"a": 6.369, "c": 17.116}, "sites": [["Cr", "12c", 0, 0, 0.1542], ["Se", "18e", 0.3078, 0, 0.25]], "relaxed_in": "r²SCAN", "starting_structure": "a calculated one from the Alexandria database"}, "ground_state": {"method": "r²SCAN", "program": "our DFT code", "energy_above_hull_meV_per_atom": 17, "magnetic_order": "ferromagnetic"}, "notes_on_the_results": {"notes": ["The remaining notes are on the crystal's structure and ground state.", "The crystal lies 17 meV per atom above another structure of this formula, a measured one (COD 1527062) in space group R-3.", "Calculated moments can open a gap as narrow as this crystal's in one that is really a metal, as r²SCAN's do in TaSe₂, though a real gap may also be wider."]}, "run_times": {"this_property": ["Our DFT code, r²SCAN single point with density of states (10 atoms, 6×6×6 k-mesh, 11×11×11 k-mesh for the density of states, spin-polarised): 38 s on 16 vCPUs (AMD EPYC)."]}}